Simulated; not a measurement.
{"formula": "Li3CoGa3O8", "space_group": "R-3m", "property": "effective masses", "method": {"name": "r²SCAN+U without spin–orbit coupling or phonons, as the bare bands' conductivity masses, averaged over each edge's carriers at 300 K", "program": "The DFT code and BoltzTraP2 26.3.1"}, "notes": ["A carrier's mass is the harmonic mean over directions.", "The distance to the next band is the least at one k-point, among the states within 0.1 eV of the edge.", "The masses are averaged over magnetic domains.", "The moments are held in their order, which a real crystal may have lost at 300 K. Another order, even of nearly the same energy, can halve or double a heavy mass.", "These masses can depend strongly on the U, and with the same U two codes differed by a quarter in one of our tests. Real carriers in such a crystal may hop as small polarons, which are left out.", "The remaining notes are on the crystal's structure and ground state.", "In our tests on oxides, the gap in r²SCAN with a U missed measured ones by 0.5 eV on average, and was about as often too wide as too narrow.", "r²SCAN+U can choose the wrong magnetic order, or give one to a crystal that really has none."], "caution": "Some of these results are doubtful; see the notes after them.", "values": {"electron_mass_mₑ": 17, "electron_masses_by_direction_mₑ": {"in the ab plane": 14, "along c": 25}, "electron_density_of_states_mass_mₑ": 7.4, "effective_density_of_conduction_states_at_300_K_per_cm3": 5.1e+20, "distance_to_the_next_conduction_band_of_its_spin_eV": 0.01, "hole_mass_mₑ": 2.2, "hole_masses_by_direction_mₑ": {"in the ab plane": 1.7, "along c": 5.7}, "hole_density_of_states_mass_mₑ": 3.0, "effective_density_of_valence_states_at_300_K_per_cm3": 1.3e+20, "distance_to_the_next_valence_band_of_its_spin_eV": 0.0}, "structure": {"cell": {"a": 5.78, "c": 14.356}, "sites": [["Li", "9d", 0.5, 0, 0.5], ["Co", "3a", 0, 0, 0], ["Ga", "9e", 0.5, 0, 0], ["O", "6c", 0, 0, 0.2593], ["O", "18h", 0.1582, 0.8418, 0.0713]], "relaxed_in": "r²SCAN+U (U = 2.3 eV on Co)", "starting_structure": "a calculated one from the Alexandria database"}, "ground_state": {"method": "r²SCAN+U", "program": "dft", "energy_above_hull_meV_per_atom": 53, "magnetic_order": "antiferromagnetic", "kind_of_order_is_decided_in_this_method": false}, "notes_on_the_results": {"notes": ["The magnetic cell is twice as large as the crystal's primitive cell. That folds the bands, so the next band can be the same one, brought from another wavevector.", "The remaining notes are on the crystal's structure and ground state.", "The magnetic order is undecided, since the lowest states are too close to rank with confidence.", "The gap depends on the order: in r²SCAN+U and on the same k-points, another state, with a net moment of 1.0 μB per formula unit, has a gap that is 0.19 eV narrower."], "on_the_method": {"known_error": "We have no test on magnets or on bands as narrow as its electrons', whose masses depend strongly on the functional and the U, and whose real carriers often hop as small polarons."}}, "run_times": {"this_property": ["r²SCAN+U single point with band energies, 5 runs (30 atoms, 216 k-points, spin-polarised): from 40 s (bands at 260 k-points) to 1.9 min (bands at 320 k-points) on 16 vCPUs, summing to 7.0 min.", "BoltzTraP2, band interpolation and Boltzmann transport (30 atoms, 26 bands, 574 irreducible k-points): 9 s on 4 vCPUs (Intel Xeon).", "Together these used 1.9 vCPU-hours."]}}